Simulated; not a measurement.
{"subject": "Segregation of Cl to the coincidence interface of Ir(111) with TiN(001)", "series": ["Guests at the coincidence interface of Ir(111) with TiN(001), in which the guest changes", "Cl at the interfaces of Ir (fcc), in which the other material or the faces that meet changes"], "method": "Plane-wave PAW r²SCAN, at a cutoff of 570 eV, with no spin–orbit coupling, zero-point energy or entropy. The periodic cell has 184 sites and one guest for every 1.02 nm² of the interface, 9.8 Å from its images. Its size is fixed, and its second interface, whose atoms are held, is 13.5 Å away across the Ir. The learned potential PET-MAD proposed forms at the interface from 112 starts. r²SCAN relaxed 9 of those forms, mostly the likeliest to be lowest. The perfect crystal, in a cell of 108 sites, was searched likewise. The starts had the guest both on sites and in holes, and an atom that it replaces goes to the perfect crystal. A guest beside a vacancy wasn't tried, and a large one may lie lower there. Nor was it tried on the sites of the TiN or inside that, where it may lie lower. Relaxations ran to 0.015 eV/Å, looser than the program's default, on 4 k-points with a Gaussian smearing of 0.25 eV. Each energy is a single point on 25 k-points, at a smearing of 0.15 eV, with a search for lower electronic states, extrapolated to no smearing. In those the program solves a few k-points and interpolates to the rest, which isn't its default, and the search's trials take a coarser mesh. The other cells' meshes are about as dense. The other methods are such single points on r²SCAN's lowest structures, scaled to their own volume of Ir: PBEsol (480 eV, lengths × 0.9959) and RPBE (480 eV, lengths × 1.011). Neighbours are an element's atoms up to 1.25 times as far as its nearest. A segregation energy is a form's energy less that of the guest's lowest form in the perfect crystal, so a negative one means that the interface binds it. Whether the guest would dissolve or precipitate isn't tested.", "known_errors": "In our tests on 6 cases at interfaces, twice the area moved the lowest segregation energy by 0.04 eV on average (8% of the mean size, and at most 0.11 eV), and the change in the work of separation by 0.07 eV on average (8% of the mean size, and at most 0.18 eV). Harder searches on other potentials found a form over 0.05 eV lower, in the bulk or at the interface, in none of 20 random cases, and on the faces in 4 of 20. None of those tests had a compound wire or SiO2. ", "lab_check": "Too few measurements could be compared to pass or fail our segregation energies at interfaces. Against the only one, a loosely measured enthalpy at Al's interface with Al₂O₃, r²SCAN bound the guest too weakly, by 57% of the measured size.", "clean_interface": {"method": "r²SCAN", "surface_cells_of_wire_and_partner": [16, 11], "angle_between_their_shortest_lattice_vectors_deg": 4.3, "wire_strain_percent": 0, "partner_principal_strains_percent": [3.6, 0.3], "wire_thickness_A": 13.5, "partner_thickness_A": 8.8, "wire_atoms_in_a_full_layer": 16, "wire_atoms_added_at_the_interface": 0, "wires_outer_layers": [{"atoms": 16, "spacing_from_the_partners_first_layer_A": 2.41}], "pairs_across_the_interface": {"Ir-N": {"shortest_A": 2.13, "within_2.54_A": {"pairs_per_nm2": 3.9, "mean_A": 2.17}}, "Ir-Ti": {"shortest_A": 2.52, "within_3.61_A": {"pairs_per_nm2": 42.0, "mean_A": 2.97}}}, "work_of_separation_J_m2": 2.15, "work_of_parting_one_layer_within_the_wire_J_m2": 4.03, "found_by": "learned potentials' searches over translations and the number of the wire's atoms, with the lowest forms relaxed in r²SCAN. The orientation and termination were chosen, and the interface was kept sharp."}, "in_the_perfect_crystal": [{"form": "in place of Ir", "r²SCAN": {"site_without_the_guest": {"neighbours": "12 Ir at a mean 2.72 Å", "Voronoi_volume_A3": 14.2}, "guest_off_that_site_A": 0.6, "guest_to_neighbours_A": {"Ir": [2.34, 2.34, 2.34, 2.84, 2.84, 2.84, 2.84, 2.84, 2.84]}, "guest_Voronoi_volume_A3": 14.7, "largest_move_of_the_host_A": 0.09, "guest_Bader_charge_e": -0.31}}], "at_the_interface": [{"form": "in place of Ir, 0.8 Å from the plane", "such_places_per_nm2": 0.98, "r²SCAN": {"site_without_the_guest": {"neighbours": "1 Ti at a mean 2.57 Å, 9 Ir at a mean 2.71 Å and 3 N at a mean 3.34 Å", "Voronoi_volume_A3": 14.7}, "guest_off_that_site_A": 0.76, "guest_to_neighbours_A": {"Ti": [2.33], "Ir": [2.33, 2.37, 2.91], "N": [2.88, 2.88, 3.27, 3.44]}, "guest_Voronoi_volume_A3": 15.9, "largest_move_of_the_host_A": 0.33, "guest_Bader_charge_e": -0.5, "segregation_energy_eV": -2.36}}, {"form": "in place of Ir, 0.9 Å from the plane", "such_places_per_nm2": 0.98, "r²SCAN": {"site_without_the_guest": {"neighbours": "1 Ti at a mean 2.52 Å, 9 Ir at a mean 2.72 Å and 4 N at a mean 3.44 Å", "Voronoi_volume_A3": 14.8}, "guest_off_that_site_A": 0.65, "guest_to_neighbours_A": {"Ir": [2.37, 2.39, 2.86, 2.92, 2.96], "Ti": [2.38], "N": [2.77, 2.99, 3.31]}, "guest_Voronoi_volume_A3": 15.7, "largest_move_of_the_host_A": 0.23, "guest_Bader_charge_e": -0.5, "segregation_energy_eV": -2.35}}, {"form": "in place of Ir, 0.8 Å from the plane", "such_places_per_nm2": 0.98, "r²SCAN": {"site_without_the_guest": {"neighbours": "1 Ti at a mean 2.58 Å, 9 Ir at a mean 2.70 Å and 3 N at a mean 3.32 Å", "Voronoi_volume_A3": 14.7}, "guest_off_that_site_A": 0.76, "guest_to_neighbours_A": {"Ti": [2.31], "Ir": [2.34, 2.42, 2.79], "N": [2.98, 2.99, 3.05, 3.27]}, "guest_Voronoi_volume_A3": 16.0, "largest_move_of_the_host_A": 0.38, "guest_Bader_charge_e": -0.49, "segregation_energy_eV": -2.28}}, {"form": "in place of Ir, 1.3 Å from the plane", "such_places_per_nm2": 0.98, "r²SCAN": {"site_without_the_guest": {"neighbours": "2 Ti at a mean 2.84 Å, 9 Ir at a mean 2.72 Å and 4 N at a mean 3.46 Å", "Voronoi_volume_A3": 14.7}, "guest_off_that_site_A": 0.54, "guest_to_neighbours_A": {"Ir": [2.38, 2.45, 2.84, 2.9, 2.97], "Ti": [2.44], "N": [2.69, 3.11, 3.33]}, "guest_Voronoi_volume_A3": 15.7, "largest_move_of_the_host_A": 0.22, "guest_Bader_charge_e": -0.49, "segregation_energy_eV": -2.27}}, {"form": "in place of Ir, 0.8 Å from the plane", "such_places_per_nm2": 0.98, "r²SCAN": {"site_without_the_guest": {"neighbours": "2 Ti at a mean 2.85 Å, 9 Ir at a mean 2.71 Å and 4 N at a mean 3.46 Å", "Voronoi_volume_A3": 14.6}, "guest_off_that_site_A": 0.77, "guest_to_neighbours_A": {"Ir": [2.31, 2.34, 2.88], "Ti": [2.45, 2.5], "N": [2.72, 2.75]}, "guest_Voronoi_volume_A3": 15.1, "largest_move_of_the_host_A": 0.14, "guest_Bader_charge_e": -0.51, "segregation_energy_eV": -2.19}}, {"form": "in place of Ir, 0.9 Å from the plane", "such_places_per_nm2": 0.98, "r²SCAN": {"site_without_the_guest": {"neighbours": "2 Ti at a mean 2.80 Å, 9 Ir at a mean 2.71 Å and 3 N at a mean 3.36 Å", "Voronoi_volume_A3": 14.5}, "guest_off_that_site_A": 0.73, "guest_to_neighbours_A": {"Ti": [2.38], "Ir": [2.44, 2.46, 2.79, 2.83, 2.9], "N": [2.96, 3.04, 3.14, 3.25]}, "guest_Voronoi_volume_A3": 16.0, "largest_move_of_the_host_A": 0.33, "guest_Bader_charge_e": -0.5, "segregation_energy_eV": -2.06}}, {"form": "in place of Ir, 2.8 Å from the plane (the roomiest site)", "such_places_per_nm2": 0.98, "r²SCAN": {"site_without_the_guest": {"neighbours": "12 Ir at a mean 2.76 Å", "Voronoi_volume_A3": 14.8}, "guest_off_that_site_A": 0.96, "guest_to_neighbours_A": {"Ir": [2.26, 2.28, 2.29, 2.74]}, "guest_Voronoi_volume_A3": 15.7, "largest_move_of_the_host_A": 0.3, "guest_Bader_charge_e": -0.34, "segregation_energy_eV": -1.35}}, {"form": "in place of Ir, 3.6 Å from the plane (the tightest site)", "such_places_per_nm2": 0.98, "r²SCAN": {"site_without_the_guest": {"neighbours": "12 Ir at a mean 2.71 Å", "Voronoi_volume_A3": 14.1}, "guest_off_that_site_A": 0.9, "guest_to_neighbours_A": {"Ir": [2.27, 2.28, 2.29, 2.82]}, "guest_Voronoi_volume_A3": 15.0, "largest_move_of_the_host_A": 0.29, "guest_Bader_charge_e": -0.33, "segregation_energy_eV": -0.77}}], "lowest_form": {"segregation_energy_eV": {"r²SCAN": -2.36, "PBEsol": -2.25, "RPBE": -2.23}, "agreement": "The methods agree on the sign. In r²SCAN, PBEsol and RPBE the interface binds the guest. They span 0.13 eV, or 6% of the largest."}, "cohesion": {"method": "The cell is parted between its two materials by 13 Å of vacuum, with a dipole correction, and relaxed. The change in the work of separation is the guest's energy on the faces less that in its lowest form at the interface (Rice and Wang's measure), so a positive one strengthens it and a negative one embrittles it. This is ideal brittle parting, with no plasticity, and it matters only as far as the guest gathers there. r²SCAN relaxed 4 of the potential's forms on the faces. The two materials stay joined at the cell's second interface.", "lab_check": "This sort missed its lab check, of the sign of a guest's effect on adhesion. With the guest in the lowest form that counted on either face, r²SCAN (in some cases r²SCAN+rVV10) had the right sign in 12 of 13 cases where it lowers a measured adhesion, and in 6 of 11 where it raises one (3 of 11 before we found values on oxides' faces unsound, and stopped counting them). With the guest kept on the wire's face those were 9 of 13 and 9 of 11. Most of the measurements are loose, and a bare face can be far more reactive than a real one.", "with_the_guest_on_the_face_of_the_wire": {"form": "added, 1.9 Å beyond the outermost plane of the face of Ir", "r²SCAN": {"guest_to_neighbours_A": {"Ir": [2.48, 2.49, 2.49]}, "largest_move_of_the_host_A": 0.06, "guest_Bader_charge_e": -0.37, "change_in_work_function_eV": -0.18, "segregation_energy_eV": -6.28}, "change_in_work_of_separation_eV_per_guest": {"r²SCAN": -3.92, "PBEsol": -3.76, "RPBE": -3.68}, "at_this_coverage": {"r²SCAN": {"J_m2": -0.61, "percent_of_the_clean_work": -28.5}}, "agreement": "The methods agree on the sign. In r²SCAN, PBEsol and RPBE it lowers the work of this parting, which isn't the easiest. They span 0.24 eV, or 6% of the largest."}, "with_the_guest_on_the_face_of_the_other_material": {"form": "added, 2.4 Å beyond the outermost plane of the face of TiN", "r²SCAN": {"guest_to_neighbours_A": {"Ti": [2.35]}, "largest_move_of_the_host_A": 0.21, "guest_Bader_charge_e": -0.71, "change_in_work_function_eV": 1.1, "segregation_energy_eV": -7.05}, "change_in_work_of_separation_eV_per_guest": {"r²SCAN": -4.69, "PBEsol": -4.15, "RPBE": -4.51}, "at_this_coverage": {"r²SCAN": {"J_m2": -0.73, "percent_of_the_clean_work": -34.1}}, "agreement": "The methods agree on the sign. In r²SCAN, PBEsol and RPBE it lowers the work of separation of the interface. They span 0.54 eV, or 12% of the largest."}}, "structure": {"about": "The lowest form at the interface, relaxed in r²SCAN, in Å, from the guest outwards. The interface is normal to z.", "cell": [[-2.719, 9.418, 0.0], [-10.875, 0.0, 0.0], [0.257, 1.397, 22.301]], "atoms": "Cl 0.00 0.00 0.00; Ti -0.45 -0.43 2.25; Ir 0.77 -2.13 -0.56; Ir 2.29 0.42 -0.46; N -0.14 1.80 2.25; N 1.59 -0.79 2.27; Ir -1.94 -2.12 -0.46; Ir 0.88 2.78 -0.48; Ir -0.53 -1.20 -2.72; Ir 0.86 1.16 -2.71; Ti 1.97 1.51 1.90; Ir -3.20 0.30 -0.20; N -2.60 0.10 1.98; Ir -1.85 2.74 -0.47; Ir -1.85 1.15 -2.62; N -0.84 -2.49 2.22; Ti -2.20 2.16 1.96; Ir 2.19 -1.20 -2.69; Ti 1.27 -3.00 1.83; Ir 3.49 -2.00 -0.45; Ti -2.96 -1.99 1.96; Ti 3.59 -1.05 1.94; N -0.51 -0.35 4.20; Ir -3.21 -1.20 -2.54; Ti 0.23 3.95 1.80; Ir -0.51 3.48 -2.69; Ir -0.50 -4.38 -0.46; Ir 3.51 2.69 -0.45; Ir 0.85 -3.56 -2.74; Ti -0.08 1.85 4.19; Ti 1.62 -0.78 4.22; Ir 3.59 1.16 -2.67; N 4.01 1.02 2.26; N 2.31 3.53 2.29; Ir -1.87 -3.58 -2.66; Ir 2.17 -4.35 -0.49; N 1.95 1.38 4.28; Ir 4.89 0.31 -0.42; Ti -2.66 0.09 4.16; Ir 2.22 3.51 -2.67; Ir 0.85 -0.42 -4.88; Ti -0.87 -2.54 4.19; Ir -4.69 -2.02 -0.11; Ti -1.24 -4.57 1.98; Ti -4.78 0.54 1.96; N -2.25 2.23 4.13; Ir -1.89 -0.41 -4.85; N 3.31 -3.38 2.26; N -1.84 4.38 2.25; Ir -0.52 1.93 -4.86; N 1.23 -2.92 4.25; Ir -4.54 1.15 -2.50; Ir -4.60 2.66 -0.06; Ir -3.23 3.49 -2.65; N -2.99 -2.05 4.14; Ir -3.31 -4.40 -0.05; N -4.36 2.67 2.06; Ir -0.53 -2.78 -4.88; Ir 2.23 1.94 -4.86; N 3.69 -1.19 4.17; Ti 4.37 3.08 1.97; Ir 4.93 -1.21 -2.61; Ir 3.57 -3.56 -2.68; N -3.34 -4.19 2.07; N 0.23 3.93 4.28; Ti 4.04 0.94 4.23; Ti 2.34 3.55 4.24; Ir 3.59 -0.41 -4.84; Ir 2.22 -2.78 -4.88; Ir -3.23 1.92 -4.85; Ti 3.31 -3.31 4.19; Ti -0.53 -0.39 6.25; Ti -1.85 4.33 4.16; N -4.73 0.52 4.14; N 5.80 -1.64 2.03; Ir -3.22 -2.77 -4.82; Ir 4.83 -4.37 -0.44; Ir 0.87 4.29 -4.87; N -0.14 1.80 6.33; Ti -4.38 2.69 4.14; N 1.58 -0.79 6.38; Ir -4.56 -0.41 -4.80; Ir -1.88 4.27 -4.88; Ti -3.37 -4.17 4.16; N -2.64 0.09 6.28; Ti 5.35 -3.73 1.99; N 4.42 3.11 4.22; Ti 1.96 1.38 6.44; N -0.89 -2.50 6.34; Ti -2.26 2.19 6.23; Ir -0.52 0.37 -7.08; Ti 1.21 -2.94 6.36; Ti -2.98 -2.01 6.26; Ti 5.77 -1.64 4.16; Ir -5.90 3.51 -2.50; Ir 3.60 4.30 -4.79; Ir 0.84 -1.98 -7.07; Ir 2.22 0.37 -7.05; Ti 3.67 -1.20 6.32; Ir 4.95 -2.76 -4.81; N -3.97 4.78 4.14; Ti 0.23 3.95 6.39; Ir 0.84 2.72 -7.06; Ir -1.87 -1.98 -7.12; N 4.05 0.96 6.39; Ir 6.31 -3.54 -2.52; N 2.33 3.50 6.42; N 5.41 -3.75 4.16; Ir -3.22 0.37 -7.12; Ir -1.87 2.72 -7.11; Ir -5.91 1.94 -4.80; Ti -4.71 0.51 6.27; N -1.86 4.36 6.33; Ir -4.58 4.28 -4.84; N 3.30 -3.35 6.38; N -4.36 2.65 6.27; Ir 3.59 -1.98 -7.03; N -0.57 -0.35 8.20; N -3.35 -4.18 6.30; Ir -0.50 -4.33 -7.09; Ir 3.61 2.73 -7.00; Ti 4.42 3.07 6.38; Ir 2.20 -4.35 -7.06; Ir 4.96 0.38 -7.02; Ir -4.56 -1.97 -7.04; Ti -0.25 1.70 8.46; Ti 1.46 -0.78 8.55; N 5.80 -1.62 6.30; N -2.26 2.21 8.16; N 1.86 1.26 8.50; Ti -2.61 0.15 8.46; Ir -4.56 2.72 -7.09; Ti -3.99 4.84 6.27; Ir -3.20 -4.33 -7.05; Ti -0.92 -2.48 8.54; N 1.20 -3.00 8.44; N -2.97 -2.01 8.39; Ti 5.45 -3.73 6.31; N 3.70 -1.21 8.30; N 0.19 3.86 8.46; Ir 0.85 1.16 -9.28; Ir -0.48 -1.16 -9.31; Ti 4.14 0.77 8.50; Ir 2.23 -1.19 -9.22; Ir -1.85 1.18 -9.33; Ti 2.29 3.71 8.53; Ir 4.96 -4.34 -7.01; N -4.70 0.54 8.41; Ti -1.91 4.27 8.46; Ti 3.26 -3.20 8.53; Ti -4.27 2.70 8.46; Ir 3.60 1.17 -9.18; Ir 0.87 -3.53 -9.27; Ir -0.51 3.52 -9.31; Ir -3.23 -1.21 -9.38; Ir 2.24 3.51 -9.17; N 4.49 3.16 8.48; Ir -1.86 -3.55 -9.30; N -3.95 4.77 8.21; Ir -3.20 3.52 -9.32; Ti 5.87 -1.73 8.50; Ir 3.60 -3.56 -9.18; Ir -4.60 1.15 -9.37; Ir 4.95 -1.18 -9.20; N 5.43 -3.75 8.30; Ir 1.21 1.02 10.58; Ir -4.57 -3.53 -9.22; Ir -0.17 -1.34 10.84; Ir -1.52 1.02 10.81; Ir -0.21 3.40 10.53; Ir -2.91 -1.37 10.60; Ir 1.15 -3.64 10.58; Ir 2.54 -1.35 10.89; Ir -4.28 1.00 10.56; Ir -1.58 -3.68 10.82; Ir -5.95 3.50 -9.27; Ti -5.97 5.21 8.53; Ir 3.87 1.01 10.96; Ir -2.93 3.39 10.81; Ir 2.52 3.36 10.97; Ir 3.89 -3.69 10.93; Ir 5.22 -1.35 10.93; Ir -5.70 3.37 10.60; Ir 6.56 -3.69 10.87"}, "run_times": ["relaxations with the learned potential PET-MAD, which propose the guest's sites, 3 runs (108 to 184 atoms): 163 to 928 s each on 16 vCPUs (AMD EPYC, Intel Xeon).", "r²SCAN relaxation, 3 runs (108 to 109 atoms): 135 to 346 s each on 8 vCPUs (AMD EPYC).", "r²SCAN single point, with a search for lower electronic states, in the DFT code, 4 runs (108 to 184 atoms): 302 to 7,771 s each on 16 vCPUs (AMD EPYC, Intel Xeon).", "r²SCAN single point, with a search for lower electronic states, in the DFT code (108 atoms): 48 s on one H100.", "PBEsol stresses of the perfect crystal, for its lattice, in the DFT code (1 atoms): 5 s on 16 vCPUs (AMD EPYC).", "PBEsol single point, with a search for lower electronic states, in the DFT code, 4 runs (108 to 184 atoms): 21 to 39 s each on one H200.", "RPBE stresses of the perfect crystal, for its lattice, in the DFT code (1 atoms): 5 s on 16 vCPUs (AMD EPYC).", "RPBE single point, with a search for lower electronic states, in the DFT code, 4 runs (108 to 184 atoms): 21 to 41 s each on one H200.", "r²SCAN relaxation, 2 runs (184 atoms): 15 to 22 s each on one H200.", "r²SCAN relaxation, 16 runs (184 to 185 atoms): 329 to 3,907 s each on 16 vCPUs (AMD EPYC, Intel Xeon, Intel Xeon 6975P-C, Intel Xeon Platinum 8259CL).", "r²SCAN single point, with a search for lower electronic states, in the DFT code, 7 runs (184 atoms): 52 to 91 s each on one H200.", "PBEsol single point, with a search for lower electronic states, in the DFT code (184 atoms): 646 s on 16 vCPUs (AMD EPYC).", "RPBE single point, with a search for lower electronic states, in the DFT code (184 atoms): 779 s on 16 vCPUs (AMD EPYC).", "r²SCAN single point, with a search for lower electronic states, in the DFT code, 3 runs (184 to 185 atoms): 2,314 to 3,585 s each on 32 vCPUs (AMD EPYC, AMD EPYC 9755, Intel Xeon).", "PBEsol single point, with a search for lower electronic states, in the DFT code, 3 runs (184 to 185 atoms): 623 to 931 s each on 32 vCPUs (AMD EPYC).", "RPBE single point, with a search for lower electronic states, in the DFT code, 3 runs (184 to 185 atoms): 1,066 to 1,452 s each on 32 vCPUs (Intel Xeon)."]}